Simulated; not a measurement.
{"formula": "Sr2Al3O6F", "space_group": "P-1", "property": "refractive index and optical absorption", "method": {"name": "r²SCAN by independent particles, moved to HSE06's gap, without excitons, local fields, phonons or spin–orbit coupling", "program": "dft", "known_error": "In our tests on 54 crystals with direct gaps over 1.2 eV, it missed the refractive index measured below the gap by 3% on average, while Abbe numbers were about a quarter too high, and absorption near the edge was often only half the measured."}, "notes": ["The onsets share the error of HSE06's gap. In our tests on 19 crystals other than halides to which it gave over 6 eV, HSE06 missed the measured gap, mostly an edge of absorption, by 0.65 eV on average, and was usually too narrow.", "The remaining notes are on the crystal's structure and ground state.", "The gap in r²SCAN is typically 20 to 30% too narrow, by our tests."], "values": {"refractive_index_at_long_wavelengths": 1.61, "electronic_permittivity": 2.6, "refractive_index_at_589_nm": 1.63, "birefringence_at_long_wavelengths": 0.007, "birefringence_at_589_nm": 0.007, "abbe_number": 65, "onset_of_direct_absorption_at_1_per_μm_eV": 6.74, "onset_above_band_gap_eV": 0.54, "onset_of_direct_absorption_at_10_per_μm_eV": 7.36, "direct_absorption_at_589_nm_per_μm": 0, "efficiency_of_an_ideal_solar_cell_0.5_μm_thick_by_direct_absorption_percent": 0.0}, "structure": {"cell": {"a": 7.205, "b": 10.507, "c": 10.562, "alpha": 114.32, "beta": 103.05, "gamma": 103.58}, "sites": [["Sr", "2i", 0.1696, 0.4073, 0.3682], ["Sr", "2i", 0.1896, 0.3431, 0.9646], ["Sr", "2i", 0.224, 0.9907, 0.9998], ["Sr", "2i", 0.2409, 0.0371, 0.4076], ["Al", "2i", 0.0219, 0.7584, 0.458], ["Al", "2i", 0.2584, 0.6991, 0.2379], ["Al", "2i", 0.3386, 0.7237, 0.6839], ["Al", "2i", 0.3419, 0.682, 0.9566], ["Al", "2i", 0.3903, 0.0404, 0.7287], ["Al", "2i", 0.4353, 0.4567, 0.7021], ["O", "2i", 0.0566, 0.7388, 0.2935], ["O", "2i", 0.1223, 0.6521, 0.5232], ["O", "2i", 0.1402, 0.9498, 0.5952], ["O", "2i", 0.1779, 0.6504, 0.0485], ["O", "2i", 0.2352, 0.2926, 0.5547], ["O", "2i", 0.2411, 0.7368, 0.8272], ["O", "2i", 0.3205, 0.5555, 0.2573], ["O", "2i", 0.3998, 0.5223, 0.8726], ["O", "2i", 0.4205, 0.1661, 0.9127], ["O", "2i", 0.4531, 0.5899, 0.6402], ["O", "2i", 0.4661, 0.8707, 0.3451], ["O", "2i", 0.4982, 0.9075, 0.7408], ["F", "2i", 0.0324, 0.9514, 0.1548], ["F", "2i", 0.1335, 0.2119, 0.1264]], "relaxed_in": "r²SCAN", "starting_structure": "a guess, made by putting other elements into another crystal's structure, and relaxing or resizing it with learned potentials"}, "ground_state": {"method": "r²SCAN", "program": "dft", "energy_above_hull_meV_per_atom": 0, "magnetic_order": "none"}, "notes_on_the_results": {"notes": ["Every transition is moved up by 1.05 eV, which makes the least direct gap 6.23 eV, as in HSE06. The band gap in HSE06 is 6.21 eV, and without phonons nothing is absorbed between the two.", "The transition across r²SCAN's least direct gap, at Γ, is weak: its Kane energy 2|p|²/m is 0.03 eV, as a mean over polarisations. That is summed over the 2 transitions within about 0.03 eV of the lowest. The first transition at that point whose mean Kane energy is 1 eV or more lies 0.67 eV higher.", "Direct absorption that is under 1 per μm, but can still matter in a thick piece, begins at the least direct gap of 6.23 eV.", "Some polarisation reaches 1 per μm at 6.63 eV, and at 6.89 eV all of them do, a spread of 0.26 eV. The first polarisation lies at 38° from c and the last at 29° from a, 84° apart.", "Up to 13 eV, the mean ε₂, smoothed by 0.1 eV, has a peak of 3.1 at 11.1 eV."]}, "run_times": {"this_property": ["HSE06 single point with band energies (48 atoms, 12 k-points, bands at 7 k-points): 40 s on 32 vCPUs (AMD EPYC).", "r²SCAN single point with independent-particle optics (48 atoms, 36 k-points, 326 bands, k·p interpolation between the k-points): 76 s on 16 vCPUs (AMD EPYC).", "r²SCAN single point with independent-particle optics (48 atoms, 36 k-points, 1 k-point for the optics, 129 empty bands): 39 s on 16 vCPUs (AMD EPYC).", "Together these used 52 vCPU-minutes."]}}